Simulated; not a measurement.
{"formula": "Mn6FeCo", "space_group": "P4/mmm", "property": "shifts of the vibrations at Γ with pressure", "method": {"name": "harmonic modes at Γ, from force constants by displacements in r²SCAN, in cells with 2% less and more volume, with the shape and atoms relaxed, in the same magnetic order", "program": "The DFT code, with our own scripts for the modes and their slopes", "known_error": "In our only test on a metal, Sb, the slope was nearly twice the measured one, while in 14 insulators without moments, half of 62 measured slopes, all under 10 cm⁻¹ per GPa, were met within 0.4."}, "notes": ["A Grüneisen parameter is −d ln ν/d ln V, and a slope is that times the frequency over the bulk modulus, both at zero pressure and 0 K.", "In our tests, two codes' Grüneisen parameters differed by up to 0.15 for lines above 170 cm⁻¹, and mostly by up to 0.4 for those from 90 to 150, and none under 90 was compared. For a line near 90 cm⁻¹ that pressure softens fast, they were −5.9 and −4.4.", "In our tests on 20 non-magnetic metals in r²SCAN, 1.5 times the k-points along each axis changed the highest line's Grüneisen parameter by 3% or less in 18, and by 10 and 14% in the other two.", "The k-points can move a metal's low modes far: in our tests a denser mesh raised one by half in one metal, and made a large imaginary one real in another.", "The remaining notes are on the crystal's structure and ground state.", "r²SCAN puts the magnetic metals Cr, Fe and Co too low in energy beside many of their compounds, so one that has been made can seem unstable, most of all where that element is among its competing phases.", "r²SCAN can give a metal moments that are too large, or that the real one lacks, and can choose the wrong order.", "r²SCAN's large moments on Mn made several metals' volumes over 5% too large in our tests."], "caution": "Some of these results are doubtful; see the notes after them.", "structure": {"cell": {"a": 5.597, "c": 3.252}, "sites": [["Mn", "2e", 0, 0.5, 0.5], ["Mn", "4j", 0.2491, 0.2491, 0], ["Fe", "1b", 0, 0, 0.5], ["Co", "1d", 0.5, 0.5, 0.5]], "relaxed_in": "r²SCAN", "starting_structure": "a calculated one from the Alexandria database"}, "values": {"highest_mode_slope_cm-1_per_GPa": 3.7, "highest_mode_gruneisen_parameter": 1.44, "least_gruneisen_parameter_of_modes_from_50_cm-1": 0.3, "modes": [{"frequency_cm-1": 155, "symmetry": "B2g", "allowed_in": "Raman", "gruneisen_parameter": 1.8, "slope_cm-1_per_GPa": 2.4, "kinetic_energy_and_motion": "Mn 100%"}, {"frequency_cm-1": 160, "symmetry": "A2g", "allowed_in": "neither Raman nor infrared", "gruneisen_parameter": 0.3, "slope_cm-1_per_GPa": 0.5, "kinetic_energy_and_motion": "Mn 100%"}, {"frequency_cm-1": 184, "symmetry": "Eu", "allowed_in": "infrared", "gruneisen_parameter": 1.37, "slope_cm-1_per_GPa": 2.2, "kinetic_energy_and_motion": "Mn 83%"}, {"frequency_cm-1": 193, "symmetry": "Eu", "allowed_in": "infrared", "gruneisen_parameter": 1.12, "slope_cm-1_per_GPa": 1.9, "kinetic_energy_and_motion": "Mn 76%"}, {"frequency_cm-1": 195, "symmetry": "B1u", "allowed_in": "neither Raman nor infrared", "gruneisen_parameter": 1.49, "slope_cm-1_per_GPa": 2.6, "kinetic_energy_and_motion": "Mn 100%"}, {"frequency_cm-1": 198, "symmetry": "Eg", "allowed_in": "Raman", "gruneisen_parameter": 1.44, "slope_cm-1_per_GPa": 2.5, "kinetic_energy_and_motion": "Mn 100%"}, {"frequency_cm-1": 202, "symmetry": "A2u", "allowed_in": "infrared", "gruneisen_parameter": 1.16, "slope_cm-1_per_GPa": 2.1, "kinetic_energy_and_motion": "Co 76%, Mn 24%"}, {"frequency_cm-1": 203, "symmetry": "B2u", "allowed_in": "neither Raman nor infrared", "gruneisen_parameter": 0.74, "slope_cm-1_per_GPa": 1.3, "kinetic_energy_and_motion": "Mn 100%"}, {"frequency_cm-1": 208, "symmetry": "A2u", "allowed_in": "infrared", "gruneisen_parameter": 1.18, "slope_cm-1_per_GPa": 2.2, "kinetic_energy_and_motion": "Fe 76%, Mn 20%"}, {"frequency_cm-1": 215, "symmetry": "Eu", "allowed_in": "infrared", "gruneisen_parameter": 1.81, "slope_cm-1_per_GPa": 3.5, "kinetic_energy_and_motion": "Fe 54%, Mn 24%, Co 22%"}, {"frequency_cm-1": 229, "symmetry": "Eu", "allowed_in": "infrared", "gruneisen_parameter": 1.22, "slope_cm-1_per_GPa": 2.5, "kinetic_energy_and_motion": "Mn 69%, Co 26%"}, {"frequency_cm-1": 250, "symmetry": "B1g", "allowed_in": "Raman", "gruneisen_parameter": 1.36, "slope_cm-1_per_GPa": 3.0, "kinetic_energy_and_motion": "Mn 100%"}, {"frequency_cm-1": 260, "symmetry": "A2u", "allowed_in": "infrared", "gruneisen_parameter": 1.39, "slope_cm-1_per_GPa": 3.2, "kinetic_energy_and_motion": "Mn 82%"}, {"frequency_cm-1": 275, "symmetry": "Eu", "allowed_in": "infrared", "gruneisen_parameter": 1.93, "slope_cm-1_per_GPa": 4.7, "kinetic_energy_and_motion": "Mn 74%"}, {"frequency_cm-1": 290, "symmetry": "A1g", "allowed_in": "Raman", "gruneisen_parameter": 1.44, "slope_cm-1_per_GPa": 3.7, "kinetic_energy_and_motion": "Mn 100%"}], "bulk_modulus_GPa": 112, "percent_change_of_axes_for_1_percent_of_volume": {"a": 0.34, "c": 0.32}}, "ground_state": {"method": "r²SCAN", "program": "dft", "energy_above_hull_meV_per_atom": 59, "magnetic_order": "ferrimagnetic"}, "notes_on_the_results": {"notes": ["If it's really a metal, free electrons largely hide the infrared lines.", "A separate calculation of its harmonic spectrum, by frozen waves, found no imaginary mode at its own wavevectors.", "The remaining notes are on the crystal's structure and ground state.", "The crystal's relaxation moved far from the starting structure.", "The crystal's relaxation began in space group Cmmm with 8 atoms in the primitive cell, and ended within 0.03 Å of the higher symmetry of space group P4/mmm."]}, "run_times": {"this_property": ["r²SCAN relaxation in a fixed cell, 7 runs (8 atoms, 882 k-points, spin-polarised): from 41 s (1 step) to 76 s (2 steps) on 16 vCPUs (AMD EPYC), summing to 6.2 min.", "r²SCAN finite-difference Γ-point phonons with their ground state, 3 runs (8 atoms, 882 k-points, spin-polarised): 12 to 16 min each on 16 vCPUs (Intel Xeon), summing to 40 min.", "Together these used 12 vCPU-hours."]}}